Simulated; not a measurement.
{"formula": "YScOsO6", "space_group": "P-31c", "property": "a calculation that gave no result", "of": {"calculation": "magnetocrystalline anisotropy", "settings": {"functional": "r2SCAN", "self-consistent": false}}, "method": {"name": "magnetocrystalline anisotropy, for the crystal as relaxed in r²SCAN", "program": "dft"}, "notes": ["The remaining notes are on the crystal's structure and ground state.", "Without a U, r²SCAN can turn an insulating oxide or halide with moments into a metal.", "The magnetic orders were compared without spin–orbit coupling, which is strong on Os, and can change which is lowest.", "r²SCAN can give a metal moments that are too large, or that the real one lacks, and can choose the wrong order."], "caution": "The crystal's structure or ground state is in some doubt; see the notes after the results.", "structure": {"cell": {"a": 5.239, "c": 9.605}, "sites": [["Y", "2b", 0, 0, 0], ["Sc", "2c", "1/3", "2/3", 0.25], ["Os", "2d", "2/3", "1/3", 0.25], ["O", "12i", 0.0255, 0.3676, 0.638]], "relaxed_in": "r²SCAN", "starting_structure": "a calculated one from the Alexandria database"}, "ground_state": {"method": "r²SCAN", "program": "dft", "energy_above_hull_meV_per_atom": 44, "magnetic_order": "ferromagnetic"}, "notes_on_the_results": {"notes": ["The anisotropy is not settled, since the spins' response to spin–orbit coupling could not be solved.", "The remaining notes are on the crystal's structure and ground state.", "The Os ions lie on a symmetry axis and, by a rough count from the net moment, may have their d level partly filled. Uniform strains that split it led to no clearly lower state, but no run started from a Jahn–Teller distortion that alternates from ion to ion. So r²SCAN could have missed a gap that needs such a distortion, or an order of the orbitals or charges."]}, "run_times": {"this_calculation": ["r²SCAN single point with force-theorem magnetic anisotropy, stopped by an error (18 atoms, 196 k-points, spin-polarised): 48 s on 16 vCPUs (Intel Xeon)."]}}